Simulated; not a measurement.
{"film": "amorphous CaMgSi₂O₆", "guest": "Au", "charge": "+1", "method": "Plane-wave PAW DFT in our DFT code, at Γ, in fixed periodic cells with one added atom of the guest. Many starts were proposed by a learned potential, and r²SCAN found every structure here, with a cutoff of 330 eV, coarse grids and a held total spin. Energies are single points at those structures, with a free spin and the program's search for lower electronic states, in r²SCAN, r²SCAN+rVV10 and PBEsol at 570 eV, and in HSE06 and DD-PBE0 at 510 eV. (The cutoffs are smooth, and the program's warnings quote their upper ends, 10% higher.) Another method may prefer another site, spin or path than r²SCAN's. DD-PBE0 is PBE0 with 1/ε∞ of exact exchange, here 0.38. A full shell with a wide gap was tested for a magnetic state only in r²SCAN. There is no spin–orbit coupling, and no thermal or zero-point term. A cell's highest filled and lowest empty Kohn–Sham levels are given where they lie at the guest, shifted for its images, which can put them outside the gap.", "cells": "The film is modelled by 6 periodic cells, with no surface, which were chosen from 8 for a low energy, a wide gap and few dangling bonds. First the learned potential PET-MAD-S 1.6 quenched them from the melt at a median rate of about 70 K/ps, with springs to keep hot anions from pairing. r²SCAN, in an earlier build of our DFT code, then aged each by keeping whichever of over 100 local disturbances lowered it, and r²SCAN+rVV10 relaxed it to zero stress. This record uses 2 of them.", "check_against_measurements": "This film and charge haven't been checked. In the method's main check, which it missed, singly charged ions' barriers in SiO₂ and As₂Se₃ were about a quarter too low. Six looser comparisons were from 56% too low to 31% too high, and four disputed or doubtful measurements were missed by factors of 2 to 9.", "known_errors": "Cells' barriers scatter by a median 21% of their mean. A missed chain leaves a barrier too high, and a missed site too low. Searched twice as hard from another seed, 11 barriers under 2.8 eV moved by a mean of 7% (37% at worst). Higher ones are usually too high: 11 moved by a mean of 12% (39% at worst), mostly downwards. The RPA, at r²SCAN's structures, differed from 113 full shells' barriers by a mean of 4%, and VASP's r²SCAN from 14 barriers by 1%. In cells four times as large, 9 barriers at charge +1 moved by a mean of 1.4%, and 3 other saddles weren't found again. Real films have rarer and deeper traps, and other defects, than a few small cells do.", "film_alone": {"atoms_in_a_cell": {"Ca": 11, "Mg": 11, "O": 66, "Si": 22}, "density_g_per_cm3": 2.88, "r²SCAN_permittivity_at_Γ_as_a_median_of_three_cells": {"static": 7.91, "optical": 2.63}, "gap_at_Γ_eV": {"r²SCAN": 4.8, "r²SCAN+rVV10": 4.7, "PBEsol": 4.13, "HSE06": 5.9, "DD-PBE0": 7.95}}, "definitions": "A cell's barrier is the highest top on the lowest chain of hops found that takes the guest from its lowest site to a site at least 10 Å away, and counts from the lowest site. The search, in r²SCAN, pulled the guest from the low sites in many directions, ran elastic bands between some of them, converged the saddles that mattered, and relaxed to both sides of each. The other methods were run only at the first site and r²SCAN's one or two highest tops, so they can miss their own highest. It's that atom's own barrier, with no field and no other defect. The charge is the whole cell's, and the barrier has no correction for its images. The film's strain energy is that of its atoms as they stand, with the guest taken away, over the untouched film. Its lasting change compares the last site with the first, each emptied and relaxed. Two of the film's atoms count as bonded up to 0.33 Å over their covalent radii's sum, unless both are Si, Ge, B or P and they share two or more N, O or C neighbours. A bond is listed as broken or made only if their distance also changes by over 0.5 Å, and a metal's contacts with metals, Si or Ge aren't listed.", "this_charge's_mean_energy_over_the_stablest_at_mid-gap_eV": {"r²SCAN": 0.0, "HSE06": 0.0}, "mean_barrier_eV": {"r²SCAN": 2.27, "r²SCAN+rVV10": 2.29, "PBEsol": 2.12, "HSE06": 2.21, "DD-PBE0": 2.18}, "methods_spread_percent_of_r²SCAN's": 7, "methods_agree_on_the_cells'_order": false, "rates": {"about": "log₁₀ of the rate a second of such a move, from each method's mean barrier, with an assumed prefactor of 10¹³ a second, no field, and the film and the charge unchanged. An error of 0.2 eV is 1.5 powers of ten at 400 °C.", "100 °C": {"r²SCAN": -17.7, "r²SCAN+rVV10": -17.9, "PBEsol": -15.6, "HSE06": -16.8, "DD-PBE0": -16.4, "r²SCAN's_slowest_and_fastest_cells": [-17.9, -17.5]}, "400 °C": {"r²SCAN": -4.0, "r²SCAN+rVV10": -4.1, "PBEsol": -2.9, "HSE06": -3.5, "DD-PBE0": -3.3, "r²SCAN's_slowest_and_fastest_cells": [-4.1, -3.9]}}, "by_cell": {"cell 1": {"search": "5 paths that a learned potential proposed, 229 pulls and 16 bands met 130 sites and 19 converged saddles, in 7,483 force calls, of which the last 3,713 gained little or nothing.", "barrier_eV": {"r²SCAN": 2.26, "r²SCAN+rVV10": 2.29, "PBEsol": 2.2, "HSE06": 2.16, "DD-PBE0": 2.07}, "r²SCAN": {"lowest_site": {"film's_bonds_changed": {"broken": {"Mg–O": 1}, "made": {"Mg–O": 2}}, "neighbours_Å": "O 2.01, O 2.05", "guest's_Bader_charge_e": 0.4, "cell's_moment_μB": 0, "film's_strain_energy_eV": 0.85, "atoms_within_3.6_Å_of_the_guest_xyz": "O -0.58 1.91 -0.24; O 0.23 -2.02 0.25; Si -1.39 -2.48 0.11; Si -1.80 1.88 -1.33; Ca 0.61 -1.28 2.59; O 1.66 -0.02 -2.53; O -2.25 -1.69 1.24; O -1.97 0.59 -2.31; O 3.11 -0.92 -0.24; O -1.82 -2.34 -1.43; Ca 0.15 -2.13 -2.68; O 1.27 0.82 3.15; Si 2.90 -0.92 -1.82; Mg -0.44 3.25 1.36"}, "highest_top": {"distance_from_the_lowest_site_Å": 7.9, "film's_bonds_changed_since_then": {"broken": {"Ca–O": 5, "Mg–O": 4}, "made": {"Ca–O": 3, "Mg–O": 1}}, "neighbours_Å": "O 2.00, O 2.18, O 2.50, Ca 2.88", "guest's_Bader_charge_e": 0.44, "cell's_moment_μB": 0, "highest_filled_level": {"over_the_film's_valence_edge_eV": 0.09, "share_on_the_guest": 0.45}, "lowest_empty_level": {"over_the_film's_valence_edge_eV": 3.87, "share_on_the_guest": 0.32}, "film's_strain_energy_eV": 2.02, "atoms_within_3.6_Å_of_the_guest_xyz": "O 0.94 1.61 -0.73; O -1.86 -1.14 -0.09; O -0.40 -1.65 1.84; Ca 0.99 1.00 2.51; Si -1.96 -1.60 1.51; O -1.51 -0.33 -2.55; O 1.59 -1.69 -1.89; O -1.19 1.79 2.11; Si -2.13 -1.52 -1.66; Ca 2.63 0.34 -1.63; Ca -1.49 2.78 -0.10; Mg 0.22 -1.02 -3.13; Si 1.67 2.93 -0.12; O 3.01 -0.83 1.30; O -2.73 -0.37 2.31"}, "hops": [{"top_eV": 0.43, "neighbours_at_the_top_Å": "O 2.07, O 2.34, O 2.48, Ca 2.98", "next_site_eV": 0.1, "neighbours_there_Å": "O 2.05, O 2.11, Ca 3.15, Ca 3.17", "guest_moves_Å": 1.2, "film's_largest_move_Å": 0.5}, {"top_eV": 1.14, "neighbours_at_the_top_Å": "O 2.37, O 2.42, O 2.56, O 2.58, Si 2.76, Mg 2.86", "next_site_eV": 0.27, "neighbours_there_Å": "O 2.04, O 2.07", "guest_moves_Å": 2.2, "film's_largest_move_Å": 1.8, "lesser_sites_passed": 1}, {"top_eV": 0.98, "neighbours_at_the_top_Å": "O 2.05, O 2.30, O 2.48", "next_site_eV": 0.57, "neighbours_there_Å": "O 2.00, O 2.05, Ca 2.82", "guest_moves_Å": 1.4, "film's_largest_move_Å": 0.3}, {"top_eV": 1.15, "neighbours_at_the_top_Å": "O 2.09, O 2.28", "next_site_eV": 0.84, "neighbours_there_Å": "O 2.07, O 2.16, Mg 2.99", "guest_moves_Å": 1.7, "film's_largest_move_Å": 0.4, "lesser_sites_passed": 1}, {"top_eV": 1.17, "neighbours_at_the_top_Å": "O 2.04, O 2.07, Ca 2.75", "next_site_eV": 0.32, "neighbours_there_Å": "O 2.04, O 2.09", "guest_moves_Å": 1.3, "film's_largest_move_Å": 2.3, "lesser_sites_passed": 1}, {"top_eV": 2.26, "neighbours_at_the_top_Å": "O 2.00, O 2.18, O 2.50, Ca 2.88", "next_site_eV": 1.51, "neighbours_there_Å": "O 2.04, O 2.06, Ca 2.73", "guest_moves_Å": 5.6, "film's_largest_move_Å": 2.0, "lesser_sites_passed": 4}], "film's_bonds_changed_at_the_end": {"broken": {"Ca–O": 4, "Mg–O": 2}, "made": {"Ca–O": 3, "Mg–O": 1}}, "lasting_change_in_the_film_eV": 0.0}}, "cell 2": {"search": "5 paths that a learned potential proposed, 422 pulls (3 of them drawing together atoms of the film that had lost a bond) and 15 bands met 132 sites and 41 converged saddles, in 11,497 force calls, of which the last 3,800 gained little or nothing.", "barrier_eV": {"r²SCAN": 2.29, "r²SCAN+rVV10": 2.29, "PBEsol": 2.04, "HSE06": 2.25, "DD-PBE0": 2.29}, "r²SCAN": {"lowest_site": {"film's_bonds_changed": {"broken": {"Ca–O": 4, "Mg–O": 4, "Si–O": 1}, "made": {"Ca–O": 4, "Mg–O": 3}}, "neighbours_Å": "O 1.99, O 2.01", "guest's_Bader_charge_e": 0.39, "cell's_moment_μB": 0, "highest_filled_level": {"over_the_film's_valence_edge_eV": 0.01, "share_on_the_guest": 0.51}, "film's_strain_energy_eV": 1.82, "atoms_within_3.6_Å_of_the_guest_xyz": "O 1.15 -1.23 1.06; O -0.95 1.29 -1.21; O 0.54 -0.71 -2.57; Si -1.40 2.56 -0.34; Ca 1.66 1.00 2.27; Si 0.40 -1.78 2.40; Mg -1.16 0.32 -2.87; O -1.25 -1.77 2.25; O -0.05 3.10 0.44; Si 1.92 0.14 -2.60; O 1.61 1.74 -2.22; Mg 0.16 -2.59 -2.09; O -2.56 2.18 0.67; O 2.91 1.97 0.63"}, "highest_top": {"distance_from_the_lowest_site_Å": 8.1, "film's_bonds_changed_since_then": {"broken": {"Ca–O": 5, "Mg–O": 3}, "made": {"Ca–O": 5, "Mg–O": 4, "Si–O": 1}}, "neighbours_Å": "O 1.98, O 2.35, Mg 2.54, Ca 3.47", "guest's_Bader_charge_e": 0.33, "cell's_moment_μB": 0, "highest_filled_level": {"over_the_film's_valence_edge_eV": -0.02, "share_on_the_guest": 0.43}, "lowest_empty_level": {"over_the_film's_valence_edge_eV": 3.63, "share_on_the_guest": 0.31}, "film's_strain_energy_eV": 2.96, "atoms_within_3.6_Å_of_the_guest_xyz": "O 1.20 0.34 -1.53; O -0.02 -1.05 2.10; Mg -0.07 -2.45 0.68; O -1.43 1.22 1.87; O -2.05 -1.69 0.53; Si 0.92 1.92 -1.78; Si -0.27 0.42 2.74; O 1.11 2.80 -0.37; O 1.14 1.21 2.64; O -0.60 2.23 -2.26; O -0.26 -3.27 -1.03; Ca -2.17 0.61 -2.64"}, "hops": [{"top_eV": 0.97, "neighbours_at_the_top_Å": "O 2.14, O 2.36, O 2.44, Mg 3.00", "next_site_eV": 0.26, "neighbours_there_Å": "O 2.03, O 2.08, Mg 2.97", "guest_moves_Å": 2.1, "film's_largest_move_Å": 2.0, "lesser_sites_passed": 2}, {"top_eV": 1.8, "neighbours_at_the_top_Å": "O 2.15, O 2.16, O 2.60, Ca 2.71, Ca 2.94", "next_site_eV": 0.87, "neighbours_there_Å": "O 1.95, O 1.97, Ca 2.81", "guest_moves_Å": 3.6, "film's_largest_move_Å": 1.0, "lesser_sites_passed": 2}, {"top_eV": 1.46, "neighbours_at_the_top_Å": "O 1.99, O 2.19, O 2.21, Ca 2.88", "next_site_eV": 1.21, "neighbours_there_Å": "O 1.99, O 2.03, O 2.49, Mg 2.87, Ca 2.98", "guest_moves_Å": 1.2, "film's_largest_move_Å": 0.5}, {"top_eV": 1.51, "neighbours_at_the_top_Å": "O 2.09, O 2.23, O 2.46, Mg 2.90", "next_site_eV": 0.89, "neighbours_there_Å": "O 2.02, O 2.06, Mg 3.23", "guest_moves_Å": 1.4, "film's_largest_move_Å": 0.5}, {"top_eV": 2.21, "neighbours_at_the_top_Å": "O 2.03, O 2.37, Mg 2.61", "next_site_eV": 1.59, "neighbours_there_Å": "O 1.94, O 2.07, Mg 2.56", "guest_moves_Å": 1.6, "film's_largest_move_Å": 1.4, "lesser_sites_passed": 1}, {"top_eV": 2.29, "neighbours_at_the_top_Å": "O 1.98, O 2.35, Mg 2.54, Ca 3.47", "next_site_eV": 0.13, "neighbours_there_Å": "O 2.06, O 2.10, O 2.44, Ca 2.79", "guest_moves_Å": 3.5, "film's_largest_move_Å": 1.2, "lesser_sites_passed": 1}], "film's_bonds_changed_at_the_end": {"broken": {"Ca–O": 4, "Mg–O": 2}, "made": {"Ca–O": 3, "Mg–O": 3}}, "lasting_change_in_the_film_eV": -0.64}}}, "run_times": ["further relaxations at one charge, in r²SCAN at the searches' cutoff, in our DFT code, 2 runs (111 atoms): 78 to 90 s each on one H100.", "a stretch of the search for hops, in r²SCAN at the searches' cutoff, in our DFT code, 4 runs (111 atoms): 410 to 847 s each on one H100.", "searches for saddles and their ends with a learned potential, and not DFT, 4 runs (111 atoms): 415 to 531 s each on one shared H100.", "saddles from proposed paths, in r²SCAN at the searches' cutoff, in our DFT code, 2 runs (111 atoms): 69 to 84 s each on one H100.", "bands that could complete a lower chain, in r²SCAN at the searches' cutoff, in our DFT code, 2 runs (111 atoms): 46 to 47 s each on one H100.", "single points in r²SCAN, with the search for lower states, in our DFT code, 8 runs (110 to 111 atoms): 83 to 583 s each on 8 vCPUs (AMD EPYC 9755).", "single points in r²SCAN, then r²SCAN+rVV10, then PBEsol, with the search for lower states, in our DFT code, 5 runs (111 atoms): 154 to 452 s each on 8 vCPUs (AMD EPYC 9755).", "single points in HSE06, then DD-PBE0, with the search for lower states, in our DFT code, 5 runs (111 atoms): 16 to 28 s each on one H100.", "relaxations of the film with the guest taken out, in r²SCAN at the searches' cutoff, in our DFT code, 2 runs (110 atoms): 289 to 478 s each on 4 vCPUs (AMD EPYC 9755)."]}